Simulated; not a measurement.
{"formula": "SrYSi4N7", "space_group": "P6_3mc", "property": "vacancy", "of": {"defect": "Si vacancy", "site": ["Si", "2a", 0, 0, 0.4463], "charge": 0}, "method": {"name": "r²SCAN supercell, relaxed in a fixed cell", "program": "dft", "known_error": "In 25 pure metals the vacancy's energy was 0.3 eV from the measured one on average and up to 1.1 eV off, and five vacancies other than O's in compounds with a gap were 0.2 to 1.1 eV too low; no alloy or metallic compound was checked, and of magnetic compounds only two oxides, whose O vacancies were 0.3 and 0.9 eV too high."}, "notes": ["It is in a supercell of 78 atoms that repeats every 10.4 Å.", "In the compound the chemical potential of Si is at most its element's, and wherever it is lower, the vacancy costs less by as much.", "Only the neutral defect was calculated, though in a crystal with a gap a charged one may cost less.", "An element's sites are numbered in the order in which the structure lists them.", "The remaining notes are on the crystal's structure and ground state.", "The gap in r²SCAN is typically 20 to 30% too narrow, by our tests."], "caution": "Some of these results are doubtful; see the notes after them.", "values": {"formation_energy_with_its_atom_put_in_its_element_eV": 7.47, "element_as": "Si (space group Fd-3m)", "change_of_net_moment_muB": 0.0}, "structure": {"cell": {"a": 6.017, "c": 9.812}, "sites": [["Sr", "2b", "1/3", "2/3", 0], ["Y", "2b", "1/3", "2/3", 0.3696], ["Si", "2a", 0, 0, 0.4463], ["Si", "6c", 0.1738, 0.8262, 0.6791], ["N", "2a", 0, 0, 0.2556], ["N", "6c", 0.1527, 0.8473, 0.5065], ["N", "6c", 0.4882, 0.5118, 0.7309]], "relaxed_in": "r²SCAN", "starting_structure": "a calculated one from the Materials Project"}, "ground_state": {"method": "r²SCAN", "program": "dft", "energy_above_hull_meV_per_atom": 0, "magnetic_order": "none"}, "notes_on_the_results": {"notes": ["Of the sites that DFT relaxed, the cheapest is Si1. With no atom moved, it would take 12.79 eV in a run without spin, and perhaps far less with spin.", "Relaxing moves the nearest atoms: 4 N by between 0.72 Å inwards and 0.29 Å outwards. The distances that shorten by 0.4 Å or more, to under 3.6 Å, are 2 N–N from 2.76 to 1.51 Å, 4 N–Si from 3.40 to 2.67 Å and 2 N–N from 4.10 to 3.28 Å.", "The crystal's gap in r²SCAN is 3.43 eV, and the vacancy leaves no level deep in it, and no free electrons or holes. Its filled levels lie up to about 0.3 eV above the valence band.", "A learned potential (PET-OMat) gave DFT its first guesses. It also pushed the atoms around this vacancy to look for other minima, and the lowest that it reached in that way led DFT to the form that counts. Such a search can miss a still lower one. 14 further starting structures for DFT had a new bond or two between the vacancy's anions, or one anion moved into the empty site. Those gave no clearly lower form. Also relaxed: Si2 from a starting structure with an anion in the empty site, 0.32 eV higher (its largest move is N's 2.85 Å, its shortest new contact is N–N at 1.31 Å and its highest filled level lies about 0.6 eV above the valence band); Si1 from a starting structure with bonded anions, 0.38 eV higher (its largest move is N's 0.85 Å and its shortest new contact is N–N at 1.27 Å); Si2 from a starting structure with an anion in the empty site, 0.47 eV higher (its largest move is N's 2.86 Å, its shortest new contact is N–N at 1.31 Å and its highest filled level lies about 0.5 eV above the valence band); Si2 from a pushed guess, 0.87 eV higher; Si2 from the undistorted crystal, 1.00 eV higher; Si2 from a starting structure with bonded anions, 1.20 eV higher; Si2 from a starting structure with bonded anions, 1.54 eV higher; Si1 from the undistorted crystal, 3.06 eV higher; Si1 from a starting structure with an anion in the empty site, 3.86 eV higher; Si2 from a starting structure with an anion in the empty site, 4.50 eV higher."]}, "run_times": {"this_property": ["The learned potential PET-OMat, relaxations of a supercell with a vacancy (77 atoms, 2 defect positions): 2.6 min on 16 vCPUs (Intel Xeon).", "r²SCAN relaxation in a fixed cell, 21 runs (9 k-points): from 28 s (77 atoms, 7 steps) to 2.0 min (77 atoms, spin-polarised, 10 steps) on 16 vCPUs, summing to 19 min.", "r²SCAN single point, 41 runs: from 15 s (77 atoms, 9 k-points) to 61 s (77 atoms, 9 k-points, spin-polarised) on 16 vCPUs, summing to 24 min.", "r²SCAN single point, 2 runs (26 atoms): 10 s (3×3×3 k-mesh) and 11 s (75 k-points) on 4 vCPUs (AMD EPYC).", "Together these used 12 vCPU-hours.", "Its runs, timed or not, include those on the perfect crystal, but not any shared ones behind its element's energy."]}}